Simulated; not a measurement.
{"reaction": "TiCp2(OiPr)2 → TiCp2H(OiPr) + Me2CO", "what": "β-Hydride elimination from OiPr in bis(cyclopentadienyl)diisopropoxotitanium, in the gas", "ligands": {"Cp": "cyclopentadienyl", "OiPr": "isopropoxo"}, "about": "Each species is calculated as one uncharged molecule in vacuum, in its lowest form found, whatever its form in a real solid, liquid or vapour. Molecules are chosen to fill series, and some have never been made.", "series": ["β-Hydride elimination from OiPr in MCp2(OiPr)2, in the gas", "β-Hydride elimination from X in TiCp2X2, in the gas"], "method": {"program": "The DFT code, in Gaussian basis sets, with all electrons and scalar relativity (X2C).", "structures": "Shapes, conformers and spins were searched with the learned potential OrbMol-v2. The lowest few of each spin were then relaxed in PBE0-D3(BJ), which also gave the harmonic vibrations. That used x2c-TZVPPall on C and H, and the energies' basis on other atoms.", "energies": "Single points on those structures, each with a search for lower electronic states, in x2c-TZVPPall (quadruple zeta from K on) with added diffuse functions, and with no counterpoise correction. Open shells are unrestricted, and so is a singlet where that lowers it. Each species has the spin that is lowest in ωB97M-V, which is the main method. ωB97M(2) is a double hybrid.", "thermal_terms": "An ideal gas at 1 bar, of rigid rotors with PBE0-D3(BJ)'s unscaled harmonic vibrations. The entropy of modes under about 100 cm⁻¹ is damped by Grimme's formula. Only one conformer counts, so entropies and free energies of floppy molecules are rough. All the methods share these terms, and the spin–orbit shift.", "charges_and_bond_orders": "Intrinsic charges and spin populations come from the DFT code's own form of intrinsic atomic orbitals, and bond orders are Wiberg–Mayer indices in similar orbitals.", "spin_orbit_coupling": "Only degenerate radicals' first-order lowering is counted, from their PBE0 orbitals, or for a free atom from the DFT code's built-in PBE atom."}, "check_against_measurements": "This kind of step is unchecked, as the check had no such case. On 16 measured enthalpies of reductive elimination (of H2, CH4, SiH4 or a halogen, mostly from groups 13 and 14), ωB97M-V is off by a mean of 11 kJ/mol (3.7%), and passes the marks that were set beforehand.", "check_of_the_search": "Of 139 random reactions that were searched again, with 2.5 times the effort and other random starts, 0 of 263 species and 2 of 32 saddles came out over 4 kJ/mol lower. The largest fall in a barrier was 41 kJ/mol (13%). The reaction enthalpies moved by a mean of 0.1 kJ/mol (0.04%). That leaves out 1 whose repeat hadn't ended.", "products_less_reactants": {"enthalpy_at_298_K_kJ_per_mol": {"ωB97M-V": 116.4, "PBE0-D3(BJ)": 123.1, "r²SCAN-D4": 133.1, "ωB97M(2)": 124.7}, "agreement": "The 4 values agree on its sign. They span 17 kJ/mol, or 14% of ωB97M-V's.", "its_parts_kJ_per_mol": {"ωB97M-V electronic energy": 133.4, "spin–orbit shift": 0.0, "PBE0-D3(BJ) zero-point energy": -18.7, "heating to 298 K": 1.6}, "PBE0-D3(BJ)_entropy_at_298_K_J_per_mol_K": 204, "ωB97M-V_Gibbs_energy_at_1_bar_kJ_per_mol": {"298 K": 56, "500 K": 15, "700 K": -26}, "D3(BJ)_dispersion's_part_of_PBE0's_value_kJ_per_mol": 25.1}, "barrier": {"path": "One step, in the reactant's spin, in which a hydrogen moves from the ligand's β carbon to the centre, through a four-membered ring. No other mechanism was searched, and one may be faster.", "search": "It's the lowest found in 48 tries with the learned potential OrbMol-v2, refined in PBE0-D3(BJ). It was followed downhill to both sides in PBE0-D3(BJ) too.", "check_against_measurements": "This reaction counts as unchecked, as the check had too few cases like it. A check on 9 measured activation energies (of β-hydride elimination from alkyls of B, Al and Ga, and of the decay of SiH4, Si2H6 and GeH4) missed its marks, as only 5 gave a saddle in PBE0. With ωB97M-V added for such saddles, 9 of the same cases give one, and ωB97M-V is off by a mean of 10 kJ/mol (6.3%), and most on Si2H6, whose saddle lies under its products. Its changes between like molecules are 83% off, and too few are clear for a verdict.", "from_the_separate_reactants_to_the_saddle_without_tunnelling": {"enthalpy_at_298_K_kJ_per_mol": {"ωB97M-V": 206.6, "PBE0-D3(BJ)": 194.2, "r²SCAN-D4": 188.3, "ωB97M(2)": 196.4}, "agreement": "The 4 values agree on its sign. They span 18 kJ/mol, or 9% of ωB97M-V's.", "its_parts_kJ_per_mol": {"ωB97M-V electronic energy": 218.8, "spin–orbit shift": 0.0, "PBE0-D3(BJ) zero-point energy": -9.9, "heating to 298 K": -2.3}, "PBE0-D3(BJ)_entropy_at_298_K_J_per_mol_K": -13, "ωB97M-V_Gibbs_energy_at_1_bar_kJ_per_mol": {"298 K": 211, "500 K": 212, "700 K": 214}, "D3(BJ)_dispersion's_part_of_PBE0's_value_kJ_per_mol": -6.7}, "saddle_in_PBE0-D3(BJ)": {"imaginary_wavenumber_cm⁻¹": 254, "breaking": [{"bond": "C–H", "length_Å": 1.34, "order": 0.5}, {"bond": "Ti–O", "length_Å": 2.757, "order": 0.21}], "forming": [{"bond": "Ti–H", "length_Å": 1.813, "order": 0.32}], "moving_hydrogen's_intrinsic_charge_e": -0.07, "centre's_intrinsic_charge_e": 1.28, "atoms_Å": "Ti 0.000 0.000 0.000; C -0.269 1.167 2.072; C 1.092 1.215 1.743; C 1.230 1.996 0.565; C -0.046 2.394 0.162; C -0.986 1.850 1.066; H -0.699 0.666 2.922; H 1.896 0.771 2.307; H 2.143 2.170 0.024; H -0.279 2.964 -0.721; H -2.056 1.978 1.017; C -1.933 -1.027 0.994; C -0.801 -1.665 1.551; C -0.148 -2.356 0.516; C -0.865 -2.142 -0.677; C -1.972 -1.328 -0.376; H -2.646 -0.420 1.529; H -0.487 -1.633 2.581; H 0.745 -2.948 0.623; H -0.589 -2.488 -1.659; H -2.678 -0.939 -1.091; C 3.724 -0.505 0.507; C 2.608 -0.650 -0.530; C 2.614 -2.036 -1.173; O 2.402 0.337 -1.311; H 3.680 -1.269 1.286; H 3.701 0.485 0.959; H 4.675 -0.606 -0.024; H 1.602 -0.775 0.347; H 1.750 -2.161 -1.823; H 3.511 -2.084 -1.796; H 2.660 -2.851 -0.449; C -1.262 2.028 -3.210; C -0.042 1.233 -2.777; C 0.543 0.435 -3.927; O -0.411 0.346 -1.758; H -2.024 1.354 -3.609; H -1.702 2.570 -2.371; H -0.999 2.749 -3.986; H 0.738 1.913 -2.414; H 1.430 -0.093 -3.580; H 0.826 1.099 -4.748; H -0.192 -0.283 -4.299"}}, "rates": {"method": "Transition-state theory for this one path, with no tunnelling or recrossing. It's capped where the step or its reverse would outrun the collisions of hard spheres 5 Å across. It's the forward rate alone, in the high-pressure limit, so a small molecule at a reactor's pressure can be far slower, and a surface far faster. The rates aren't checked against measurements, and an error of 10 kJ/mol changes one 8-fold at 300 °C. The methods share their entropies, whose error can be tenfold too, and isn't in the spread.", "200 °C": {"log10_of_the_rate_per_s": {"ωB97M-V": -10.4, "PBE0-D3(BJ)": -9.1, "r²SCAN-D4": -8.4, "ωB97M(2)": -9.3}, "spread_across_methods_in_powers_of_ten": 2.0, "in_ωB97M-V": {"set_by": "the saddle", "ΔH_kJ_per_mol": 206, "log10_of_the_prefactor_of_exp(−ΔH/RT)_per_s": 12.3}}, "300 °C": {"log10_of_the_rate_per_s": {"ωB97M-V": -6.3, "PBE0-D3(BJ)": -5.2, "r²SCAN-D4": -4.7, "ωB97M(2)": -5.4}, "spread_across_methods_in_powers_of_ten": 1.7, "in_ωB97M-V": {"set_by": "the saddle", "ΔH_kJ_per_mol": 205, "log10_of_the_prefactor_of_exp(−ΔH/RT)_per_s": 12.4}}, "400 °C": {"log10_of_the_rate_per_s": {"ωB97M-V": -3.5, "PBE0-D3(BJ)": -2.5, "r²SCAN-D4": -2.0, "ωB97M(2)": -2.7}, "spread_across_methods_in_powers_of_ten": 1.4, "in_ωB97M-V": {"set_by": "the saddle", "ΔH_kJ_per_mol": 205, "log10_of_the_prefactor_of_exp(−ΔH/RT)_per_s": 12.5}}}, "species": [{"species": "TiCp2(OiPr)2", "name": "bis(cyclopentadienyl)diisopropoxotitanium", "formula": "C16H24O2Ti", "spin": "singlet", "starts_relaxed": {"by the learned potential": 56, "by DFT, until clearly higher": 2}, "in_PBE0-D3(BJ)": {"bonds_to_the_centre": [{"ligand": "Cp", "count": 2, "binds": "by 5 of its 5 possible donor atoms", "distances_Å": {"Ti–C": [2.417, 2.422, 2.425, 2.442, 2.46]}, "sum_of_those_bonds'_orders": 1.16, "ligand's_intrinsic_charge_e": -0.3}, {"ligand": "OiPr", "count": 2, "distances_Å": {"Ti–O": 1.844}, "bond_order": 0.9, "relaxed_force_constant_N_per_m": 232, "ligand's_intrinsic_charge_e": -0.39}], "angles_degrees": {"Cp–Ti–Cp": [129], "Cp–Ti–O": [104, 108], "O–Ti–O": [100]}, "centre's_charge_e": {"intrinsic": 1.37, "Bader": 2.06}, "dipole_moment_D": 0.56, "highest_filled_level_eV": -6.11, "orbital_gap_eV": 5.25, "zero_point_energy_kJ_per_mol": 962.5, "entropy_at_298_K_J_per_mol_K": 603, "strongest_harmonic_infrared_bands_[cm⁻¹,km/mol]": [[822, 295], [1031, 219], [1169, 213], [1194, 168], [1206, 234]], "atoms_Å": "Ti 0.000 0.000 0.000; C 1.209 1.986 0.748; C -0.092 2.414 0.463; C -0.973 1.761 1.339; C -0.198 0.960 2.215; C 1.144 1.088 1.841; H 2.100 2.271 0.212; H -0.378 3.045 -0.361; H -2.046 1.871 1.356; H -0.576 0.348 3.016; H 1.976 0.566 2.287; C -1.945 -1.088 0.952; C -0.814 -1.867 1.302; C -0.306 -2.437 0.124; C -1.072 -1.977 -0.953; C -2.095 -1.145 -0.437; H -2.570 -0.536 1.634; H -0.425 -2.019 2.296; H 0.589 -3.032 0.049; H -0.897 -2.199 -1.993; H -2.839 -0.618 -1.015; C 3.360 0.312 -1.704; C 3.027 -0.362 -0.384; C 3.853 -1.619 -0.172; O 1.677 -0.694 -0.331; H 4.406 0.628 -1.725; H 2.724 1.184 -1.860; H 3.191 -0.379 -2.532; H 3.268 0.342 0.428; H 3.602 -2.083 0.783; H 3.648 -2.338 -0.968; H 4.921 -1.392 -0.177; C 0.331 -0.085 -3.765; C -0.792 0.498 -2.926; C -1.348 1.771 -3.540; O -0.347 0.775 -1.637; H 1.134 0.645 -3.878; H 0.748 -0.971 -3.284; H -0.030 -0.360 -4.759; H -1.607 -0.241 -2.885; H -2.155 2.171 -2.924; H -1.737 1.585 -4.543; H -0.562 2.527 -3.608"}}, {"species": "TiCp2H(OiPr)", "name": "bis(cyclopentadienyl)hydrido(isopropoxo)titanium", "formula": "C13H18OTi", "spin": "singlet", "starts_relaxed": {"by the learned potential": 32, "by DFT, until clearly higher": 2}, "in_PBE0-D3(BJ)": {"bonds_to_the_centre": [{"ligand": "Cp", "count": 1, "binds": "by 5 of its 5 possible donor atoms", "distances_Å": {"Ti–C": [2.375, 2.376, 2.38, 2.394, 2.402]}, "sum_of_those_bonds'_orders": 1.19, "ligand's_intrinsic_charge_e": -0.3}, {"ligand": "Cp", "count": 1, "binds": "by 5 of its 5 possible donor atoms", "distances_Å": {"Ti–C": [2.354, 2.369, 2.377, 2.389, 2.391]}, "sum_of_those_bonds'_orders": 1.21, "ligand's_intrinsic_charge_e": -0.29}, {"ligand": "H", "count": 1, "distances_Å": {"Ti–H": 1.672}, "bond_order": 0.8, "relaxed_force_constant_N_per_m": 172, "ligand's_intrinsic_charge_e": -0.2}, {"ligand": "OiPr", "count": 1, "distances_Å": {"Ti–O": 1.823}, "bond_order": 0.97, "relaxed_force_constant_N_per_m": 283, "ligand's_intrinsic_charge_e": -0.36}], "angles_degrees": {"Cp–Ti–Cp": [135], "Cp–Ti–H": [98], "Cp–Ti–O": [109, 111], "H–Ti–O": [95]}, "centre's_charge_e": {"intrinsic": 1.14, "Bader": 1.86}, "dipole_moment_D": 1.13, "highest_filled_level_eV": -6.23, "orbital_gap_eV": 5.28, "zero_point_energy_kJ_per_mol": 724.4, "entropy_at_298_K_J_per_mol_K": 511, "strongest_harmonic_infrared_bands_[cm⁻¹,km/mol]": [[810, 146], [1044, 136], [1200, 282], [1739, 106], [3129, 101]], "atoms_Å": "Ti 0.000 0.000 0.000; C 0.155 -0.820 -2.229; C 0.215 0.586 -2.292; C -1.015 1.100 -1.845; C -1.849 0.009 -1.521; C -1.130 -1.175 -1.764; H 0.937 -1.503 -2.517; H 1.084 1.169 -2.547; H -1.263 2.144 -1.735; H -2.860 0.073 -1.152; H -1.484 -2.181 -1.604; C -1.749 -0.094 1.572; C -1.399 -1.431 1.269; C -0.083 -1.649 1.710; C 0.371 -0.456 2.318; C -0.659 0.493 2.243; H -2.696 0.380 1.368; H -2.026 -2.149 0.768; H 0.476 -2.566 1.622; H 1.359 -0.294 2.719; H -0.605 1.516 2.581; H 1.244 -1.103 -0.174; C 1.599 3.673 0.853; C 1.886 2.196 1.051; C 3.345 1.859 0.802; O 1.089 1.450 0.189; H 2.194 4.282 1.537; H 0.543 3.883 1.030; H 1.839 3.966 -0.172; H 1.649 1.936 2.096; H 3.995 2.406 1.488; H 3.512 0.789 0.935; H 3.620 2.121 -0.222"}}, {"species": "Me2CO", "name": "acetone", "formula": "C3H6O", "smiles": "CC(C)=O", "spin": "singlet"}], "run_times": ["search over shapes, conformers and spins, with the learned potential OrbMol-v2, 3 runs (10 to 43 atoms): 17 to 938 s each on 4 vCPUs (AMD EPYC, Intel Xeon).", "PBE0-D3(BJ) relaxations and vibrations, in the DFT code, 2 runs (33 to 43 atoms): 393 to 761 s each on 16 vCPUs (AMD EPYC).", "single points in four functionals, with PBE0's charges and bond orders, in the DFT code, 3 runs (33 to 43 atoms): 291 to 701 s each on 16 vCPUs (AMD EPYC).", "PBE0-D3(BJ) relaxations and vibrations, in the DFT code (10 atoms): 15 s on 4 vCPUs (AMD EPYC).", "single points in four functionals, with PBE0's charges and bond orders, in the DFT code (10 atoms): 29 s on 4 vCPUs (AMD EPYC).", "search for the saddle point, with the learned potential OrbMol-v2 (43 atoms): 2,134 s on 4 vCPUs (AMD EPYC).", "PBE0-D3(BJ) saddle search and vibrations, in the DFT code (43 atoms): 1,852 s on 16 vCPUs (AMD EPYC)."]}